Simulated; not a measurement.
{"formula": "NaAg2AcCl6", "space_group": "R3", "property": "Bader charges", "method": {"name": "r²SCAN+rVV10, with Bader's analysis of the density", "program": "our DFT code", "known_error": "In our tests on over 100 crystals, our DFT code's and VASP's mean charges of an element differed by 0.01 e in the median, and by about 0.3 e at most, in perchlorates, where our DFT code's match a calculation with all the electrons."}, "notes": ["A Bader charge is not an oxidation state: in a salt it's usually smaller, and in an alloy it also counts how the atoms share the space.", "Our own script averages the atoms' charges, and gives any maximum of the density on a bond between two like atoms of a non-metal or metalloid to those atoms.", "The values leave out spin–orbit coupling.", "The remaining notes are on the crystal's structure and ground state.", "r²SCAN+rVV10 puts Cu's and Ag's filled d levels too high, so such a compound's gap is typically 1 to 2 eV too narrow, and can close."], "values": {"mean_charges_e": {"Na": 0.89, "Ag": 0.61, "Ac": 2.27, "Cl": -0.73}, "mean_basin_volumes_Å3": {"Na": 9.2, "Ag": 19.6, "Ac": 24.8, "Cl": 31.7}}, "structure": {"cell": {"a": 6.957, "c": 19.047}, "sites": [["Na", "3a", 0, 0, 0], ["Ag", "3a", 0, 0, 0.1981], ["Ag", "3a", 0, 0, 0.6932], ["Ac", "3a", 0, 0, 0.499], ["Cl", "9b", 0.0238, 0.6765, 0.2665], ["Cl", "9b", 0.0438, 0.3511, 0.7643]], "relaxed_in": "r²SCAN+rVV10", "starting_structure": "a calculated one from the Alexandria database"}, "ground_state": {"method": "r²SCAN+rVV10", "program": "our DFT code", "energy_above_hull_meV_per_atom": 87, "magnetic_order": "none"}, "notes_on_the_results": {"notes": ["The remaining notes are on the crystal's structure and ground state.", "The crystal's relaxation began in space group P1 with 10 atoms in the primitive cell, and ended within 0.03 Å of the higher symmetry of space group R3."]}, "run_times": {"this_property": ["Our DFT code, r²SCAN+rVV10 single point with Bader charges (10 atoms, 168 k-points): 51 s on 16 vCPUs (Intel Xeon)."]}}